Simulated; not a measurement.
{"formula": "UHBr2", "space_group": "R3m", "property": "effective masses", "method": {"name": "r²SCAN+rVV10 without spin–orbit coupling or phonons, as the bare bands' conductivity masses, averaged over each edge's carriers at 300 K", "program": "Our DFT code and BoltzTraP2 26.3.1", "known_error": "We have no test on magnets or on bands as narrow as its holes', whose masses depend strongly on the functional, and whose real carriers often hop as small polarons."}, "notes": ["A carrier's mass is the harmonic mean over directions.", "The distance to the next band is the least at one k-point, among the states within 0.1 eV of the edge.", "The masses are averaged over magnetic domains.", "The moments are held in their order, which a real crystal may have lost at 300 K. Another order, even of nearly the same energy, can halve or double a heavy mass.", "Values are capped at 50 mₑ. A heavier mass is only rough, and the interpolation's noise can make it far too light.", "The magnetic cell is 4 times as large as the crystal's primitive cell. That folds the bands, so the next band can be the same one, brought from another wavevector.", "In reality an actinide's 5f bands are much changed by spin–orbit coupling and by correlation, which are left out, so the figures for any edge that is made of them are only a rough guide.", "The remaining notes are on the crystal's structure and ground state.", "A partly filled 5f shell has several states in r²SCAN, and a calculation can end in one that is up to 0.1 eV per atom above the lowest, with another gap and another ranking of the magnetic orders.", "The ground state's moments on uranium are the spins alone, without the orbital moments that spin–orbit coupling brings. The real moments on uranium, and their order, may be quite different, or they may vanish.", "r²SCAN puts the filled 5f levels of uranium too high and the empty ones too low, so the real gap may be much wider than r²SCAN's, as it was by 1.5 to 2 eV in our tests of three dioxides.", "With spin–orbit coupling a gap in r²SCAN+rVV10 is usually too narrow, so it needn't be nearer the real one than the gap without.", "r²SCAN+rVV10 can choose the wrong magnetic order, or give one to a crystal that really has none."], "caution": "Some of these results are doubtful; see the notes after them.", "values": {"electron_mass_mₑ": 2.1, "electron_masses_by_direction_mₑ": {"in the ab plane": 1.5, "along c": 16}, "electron_density_of_states_mass_mₑ": 2.4, "effective_density_of_conduction_states_at_300_K_per_cm3": 9.5e+19, "distance_to_the_next_conduction_band_of_its_spin_eV": 0.01, "hole_mass_mₑ": 13, "hole_masses_by_direction_mₑ": {"in the ab plane": 8.8, "along c": "over 50"}, "hole_density_of_states_mass_mₑ": 20, "effective_density_of_valence_states_at_300_K_per_cm3": 2.2e+21, "distance_to_the_next_valence_band_of_its_spin_eV": 0.0}, "structure": {"cell": {"a": 3.973, "c": 21.107}, "sites": [["U", "3a", 0, 0, 0], ["H", "3a", 0, 0, 0.3334], ["Br", "3a", 0, 0, 0.5737], ["Br", "3a", 0, 0, 0.7596]], "relaxed_in": "r²SCAN+rVV10", "starting_structure": "a calculated one from the Alexandria database"}, "ground_state": {"method": "r²SCAN+rVV10", "program": "our DFT code", "energy_above_hull_meV_per_atom": 0, "magnetic_order": "antiferromagnetic"}, "repeats": [{"of": "a calculation of effective masses", "report": ["Carrier masses, on the structure that our DFT code relaxed, by BoltzTraP2 on VASP's bands in r²SCAN+rVV10 without spin–orbit coupling, whose gap is 1.01 eV. They are averaged over the carriers in all of a band edge's valleys at 300 K, with one relaxation time, and over magnetic domains.", "Electrons: 1.85 mₑ in the ab plane and 23.9 along c, with a harmonic mean of 2.67. Their density-of-states mass, with all bands and valleys, is 2.92 mₑ. At the edge's own wavevector, the next band of its spin lies 0.10 eV higher. Among the states within 0.1 eV of the edge, that vertical distance falls to zero.", "Holes: 8.65 mₑ in the ab plane and 560 along c, with a harmonic mean of 12.9. Their density-of-states mass, with all bands and valleys, is 13.1 mₑ. At the edge's own wavevector, the next band of its spin lies 0.09 eV lower. Among the states within 0.1 eV of the edge, that vertical distance falls to zero.", "A mass over 50 mₑ is only rough, and the interpolation's noise can make it far too light.", "The magnetic cell is 4 times as large as the crystal's primitive cell. That folds the bands, so the next band can be the same one, brought from another wavevector.", "Each run chooses its own uniform k-mesh, which here has 144 points, so part of any difference from another run may be the mesh's.", "In reality an actinide's 5f bands are much changed by spin–orbit coupling and by correlation, which are left out, so the figures for any edge that is made of them are only a rough guide."], "run_times": {"this_calculation": ["BoltzTraP2, band interpolation and Boltzmann transport (16 atoms, 24 bands, 554 irreducible k-points): 8 s on 4 vCPUs (AMD EPYC)."]}}], "notes_on_the_results": {"notes": ["Holes: 8.83 mₑ in the ab plane and 660 along c, with a harmonic mean of 13.2. Their density-of-states mass, with all bands and valleys, is 19.9 mₑ. At the edge's own wavevector, the next band of its spin lies 0.02 eV lower. Among the states within 0.1 eV of the edge, that vertical distance falls to zero.", "The gap of these bands, 1.13 eV, is well under HSE06's, 2.23, so their edges may be other states than the real ones, or have other shapes.", "The remaining notes are on the crystal's structure and ground state.", "In its magnetic order, a distortion shifts atoms by up to 0.02 Å, which is averaged out in the structure that is given."]}, "run_times": {"this_property": ["Our DFT code, r²SCAN+rVV10 single point with band energies, stopped by an error, 5 runs (16 atoms, 128 k-points, spin-polarised): from 25 min (bands at 320 k-points) to 79 min (bands at 50 k-points) on 16 vCPUs (Intel Xeon), summing to 3.3 h.", "Our DFT code, r²SCAN+rVV10 single point with band energies, 5 runs (16 atoms, 128 k-points, spin-polarised): from 32 min (bands at 320 k-points) to 44 min (bands at 258 k-points) on 16 vCPUs (Intel Xeon), summing to 3.1 h.", "BoltzTraP2, band interpolation and Boltzmann transport (16 atoms, 24 bands, 438 irreducible k-points): 11 s on 4 vCPUs (AMD EPYC).", "Together these used 102 vCPU-hours."]}}